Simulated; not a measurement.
{"defect": "a vacancy of Se", "place": "1.6 Å into the monolayer WSe₂ from interface 1, monolayer WSe₂ under amorphous Al₂O₃", "stack": "amorphous Al₂O₃ on monolayer WSe₂", "series": ["the Se vacancy in a stack of amorphous Al₂O₃ on monolayer WSe₂, by its depth at interface 1, monolayer WSe₂ under amorphous Al₂O₃"], "model": "The clean cell has 220 atoms and is 13.2 × 11.4 Å in the plane. It repeats 6 Å of monolayer WSe₂ and 13 Å of amorphous Al₂O₃, with no vacuum. The periodic stack alternates unstrained monolayer WSe₂ with amorphous Al₂O₃, whose outermost O atoms are 11 Å apart, across van der Waals gaps. The oxide's faces have 2.7 H atoms per nm², in six hydroxyl groups and one water molecule that is bound to Al. The oxide was melted and quenched alone, between flat walls, on the learned potential NEP89, and then annealed on the learned potential PET-MAD, while a restraint kept the film from polarising along the normal. This one was chosen from 8 that r²SCAN+rVV10 relaxed, by their energies, gaps, built-in fields and odd coordinations. r²SCAN+rVV10 aged it by keeping whichever of 126 local disturbances lowered it, and relaxed its atoms and its period. It is one model of many possible local structures.", "method": "Plane-wave PAW DFT in our DFT code, with waves that fade out about a cutoff of 510 eV and end at 561, the one k-point (¼, ¼, ¼) and 0.01 eV of Gaussian smearing. The meta-GGA r²SCAN and the screened hybrid HSE06 each relaxed all the atoms, at a fixed lattice. In this stack r²SCAN has rVV10 and HSE06 has D3(BJ), and the others have no dispersion. In the model that corrects for periodic images, the sheet has its bulk crystal's permittivities over one layer's spacing, and a further 0.6 Å of vacuum, with smoothed edges, parts it from the insulator on each side. That width was fitted to the far atoms' potentials in 58 charged states of such stacks with glasses, and in five with h-BN. The learned potential PET-MAD, which knows no charge, relaxed 48 starts near this site and proposed 4 forms. Rough neutral single points, and then the relaxed states' orbitals, suggested which charges could be stable with the Fermi level between about -0.2 and 2.0 eV on HSE06's scale below. No charge past ±4 was tried, nor past ±2 in a cell that differs from the clean one only by an O atom or an added H. r²SCAN relaxed the likeliest forms, and some that were built by rule, with the charge +2, +1, 0, −1, −2, −3 or −4. In each charge that it held, it also relaxed any new form among the lowest two that another learned potential found from those forms and 32 or more distortions. That search had two rounds, whose starts and forms are counted together, repeats included. The second had more and other distortions, and handed up to twice as many forms to r²SCAN. Where the sheet had slid so far as to carry the defect to another site, a further start had it put back. HSE06 relaxed the lowest of them and further starts, with the charge +1, 0, −1, −2 or −3. Each charge's lowest state was then solved again, in every functional, with a free spin and a search for lower electronic states. A charge counts only if it stays at the defect. Its periodic images are removed by this study's own solution of Komsa and Pasquarello's model, with a Gaussian charge and a fitted dipole between layers of calculated permittivity, lined up at the far atoms. As a check, HSE06 relaxed each state again in a cell of twice the area, without that search. A layer's band edges are calculated apart, in the same functional on a k-mesh, and lined up by the potential at its inner atoms. They are the bulk material's, and lack a thin layer's confinement, though a monolayer's are those of the lone sheet. A crystal's have r²SCAN's shift from spin–orbit coupling, which nothing else has, and a glass's lie in the tails of its bands. No energy has vibrations or temperature.", "known_errors": "Against 10 measured levels of dangling bonds at Si and SiC under SiO₂, HSE06 was 0.58 eV off on average (28% of the gap). That failed our check, as it did no better between like cases than predicting no change. On Si its +1/0 levels were on average 0.31 eV too low (28%), and its 0/−1 levels 0.13 eV too high (12%). On SiC those of a C adatom over a second-layer C, which may not be the measured centre, were 2.01 eV too high (62%). Against 46 measured levels of main-group defects in bulk crystals, placed in the middle of such stacks' channels, HSE06 gave a value for 43, and was 0.13 eV off on average (7% of the gap). That missed our marks, but beat predicting no change between like cases. Against 24 measured levels of transition metals placed likewise, HSE06 was 0.18 eV off on average (13% of the gap). That passed our check. Against 9 measured levels in insulators, which are less surely assigned, HSE06 gave a value for 7, and was 0.54 eV off on average (8% of the insulator's calculated gap), mostly too low. That missed our marks, but beat predicting no change between like cases. Against 36 measured valence offsets at insulators, HSE06 was 0.73 eV off on average (36% of their size), mostly too low. That missed our marks, but beat predicting no change between like cases. HSE06's isotropic hyperfine couplings were a median of 22% from 9 measured ones. That missed our marks, but beat predicting no change between like cases. A 4×4 k-mesh moved r²SCAN's formation energies of seven defects by up to 0.03 eV (about 1%) in a stack on Si that is 12 Å wide, and a Si vacancy's by 0.18 eV (about 5%) in one of 11 Å. The search for forms had one round unless the method says two, and it can miss a lower one, above all in a glass. After one round, a harder search put some charge over 0.1 eV lower in r²SCAN in 18 of 70 random defects, by 0.55 eV on average (19% of those formation energies) and up to 1.3. After two, a third round did so in 8 of 50 others, by 0.47 eV on average (23% of those formation energies) and up to 1.0. A state with fewer than two unpaired electrons had our DFT code's light search for lower electronic states, and its standard one lowered none of 180 such states. In 139 defects, VASP's r²SCAN levels on the same structures differed by 0.02 eV on average (0.8% of the first layer's HSE06 gap).", "notes": ["In HSE06's charge 0 and −2 the whole sheet has slid along the film, as only so small a cell allows. That is in its energy.", "At a level outside the gap of monolayer WSe₂, one of the two charges would in time give its carrier to those bands. It stays at the defect here, since this thin cell's gap is wider or its own atoms hold it."], "conventions": "Edges, levels and orbitals count from each functional's own valence edge of monolayer WSe₂, where that layer comes nearest to the defect. A formation energy has the Fermi level there, and exchanges atoms with trigonal Se. A solid element has its r²SCAN structure, a dense k-mesh, and no spin unless it's Cr, Mn, Fe, Co or Ni. Atoms keep their numbers in the clean stack. The near atoms' places count from the defect's centre, with z across the layers. Each is at its periodic image nearest that, so a bond may cross the cell's edge. An IAO charge is an atom's charge in our DFT code's intrinsic atomic orbitals. A distortion leaves out any shift of the whole sheet against the film.", "the_site_in_the_clean_stack_in_HSE06": {"atoms": [{"atom": "Se30", "bonds_angstrom": ["W 2.520", "W 2.524", "W 2.527"], "bond_angles_degrees": [81.9, 82.0, 82.1], "iao_charge": -0.12}], "distances_between_its_neighbours_angstrom": [3.31, 3.31, 3.31]}, "band_edges_eV": {"HSE06": {"monolayer WSe₂": {"valence": 0.0, "conduction": 1.75}, "amorphous Al₂O₃": {"valence": -2.43, "conduction": 3.01}}, "HISS": {"monolayer WSe₂": {"valence": 0.0, "conduction": 1.82}, "amorphous Al₂O₃": {"valence": -3.02, "conduction": 3.49}}, "TASK": {"monolayer WSe₂": {"valence": 0.0, "conduction": 1.49}, "amorphous Al₂O₃": {"valence": -1.91, "conduction": 4.21}}, "r²SCAN": {"monolayer WSe₂": {"valence": 0.0, "conduction": 1.41}, "amorphous Al₂O₃": {"valence": -1.77, "conduction": 2.53}}}, "lowest held charges as the Fermi level rises through the gap of monolayer WSe₂": {"HSE06": ["0", "−1"], "HISS": ["0", "−1"], "TASK": ["0", "−1"], "r²SCAN": ["0", "−1"]}, "charge_transition_levels": [{"charges": "0/−1", "eV": {"HSE06": 1.23, "HISS": 1.16, "TASK": 1.22, "r²SCAN": 1.09}, "against monolayer WSe₂": {"in the gap": ["HSE06", "HISS", "TASK", "r²SCAN"]}, "in_HSE06": {"both_charges_can_be_the_lowest": true, "mass_weighted_distortion_angstrom_root_u": 3.6, "from the edges of monolayer WSe₂, eV": {"over_valence": 1.23, "under_conduction": 0.52}, "from the edges of amorphous Al₂O₃, eV": {"over_valence": 3.66, "under_conduction": 1.78}, "at the fixed atoms of charge 0": {"vertical_level_eV": 1.52, "relaxation_energy_eV": 0.29}, "at the fixed atoms of charge −1": {"vertical_level_eV": 0.94, "relaxation_energy_eV": 0.29}, "eV in a cell of twice the area": 1.26}}, {"charges": "−1/−2", "eV": {"HSE06": 1.86, "HISS": 1.93, "TASK": 1.87, "r²SCAN": 1.64}, "against monolayer WSe₂": {"over the conduction edge": ["HSE06", "HISS", "TASK", "r²SCAN"]}, "in_HSE06": {"both_charges_can_be_the_lowest": true, "from the edges of monolayer WSe₂, eV": {"over_valence": 1.86, "under_conduction": -0.11}, "from the edges of amorphous Al₂O₃, eV": {"over_valence": 4.29, "under_conduction": 1.15}, "at the fixed atoms of charge −1": {"vertical_level_eV": 2.12, "relaxation_energy_eV": 0.25}, "at the fixed atoms of charge −2": {"vertical_level_eV": 1.63, "relaxation_energy_eV": 0.23}, "eV in a cell of twice the area": 1.87}}], "U = E(q+1) + E(q−1) − 2E(q), in eV, by q": {"−1": {"HSE06": 0.63, "HISS": 0.77, "TASK": 0.65, "r²SCAN": 0.56}}, "charge_states": [{"charge": "0", "formation_energy_eV": {"HSE06": 3.72, "HISS": 3.26, "r²SCAN": 3.15}, "in_HSE06": {"net_spin_moment_mu_B": 0, "atoms": [{"atom": "W41", "bonds_angstrom": {"Se31": 2.496, "Se5": 2.498, "Se34": 2.514, "Se33": 2.53, "Se4": 2.534, "W29": 3.078, "W1": 3.091}, "iao_charge": 0.3, "iao_charge_in_the_clean_stack": 0.32}, {"atom": "W29", "bonds_angstrom": {"Se31": 2.493, "Se19": 2.513, "Se47": 2.518, "Se46": 2.525, "Se18": 2.528, "W41": 3.078, "W1": 3.089}, "iao_charge": 0.3, "iao_charge_in_the_clean_stack": 0.32}, {"atom": "W1", "bonds_angstrom": {"Se31": 2.495, "Se3": 2.51, "Se16": 2.516, "Se15": 2.522, "Se2": 2.526, "W29": 3.089, "W41": 3.091}, "iao_charge": 0.3, "iao_charge_in_the_clean_stack": 0.32}], "distances_across_the_defect_angstrom": {"W41–W29": 3.08, "W29–W1": 3.09, "W41–W1": 3.09}, "largest_move_of_a_host_atom_angstrom": {"within 5 Å": 0.59, "beyond": 0.6}, "localised_orbitals": [{"eV": 1.49, "spin": "both", "filling": 0.0, "share_on_the_near_atoms": 0.72, "largest_shares": {"W1": 0.27, "W41": 0.14, "W29": 0.14}}, {"eV": 1.56, "spin": "both", "filling": 0.0, "share_on_the_near_atoms": 0.71, "largest_shares": {"W29": 0.23, "W41": 0.22, "W1": 0.1}}], "included_correction_for_periodic_images_eV": 0.0, "near_atoms_angstrom": {"W41": [-0.28, 1.46, -1.69], "W1": [1.28, -1.21, -1.71], "W29": [-1.81, -1.21, -1.72], "Se4": [1.33, 2.45, 0.0], "Se2": [2.95, -0.33, -0.04], "Se33": [-1.87, 2.46, 0.01], "Al106": [0.12, -0.46, 3.22], "O184": [1.81, -0.24, 2.79], "Se15": [1.33, -3.08, -0.02], "Se31": [-0.26, -0.3, -3.45], "Se18": [-3.46, -0.33, -0.02], "O116": [-0.79, -2.0, 2.86], "O147": [-1.39, 0.29, 3.3], "Se46": [-1.88, -3.09, -0.03], "W9": [3.01, 1.57, -1.65], "W32": [-3.53, 1.57, -1.65], "Se5": [1.33, 2.56, -3.24], "Se3": [3.02, -0.35, -3.3], "Se34": [-1.89, 2.54, -3.29], "Se16": [1.39, -3.14, -3.32], "Se19": [-3.54, -0.33, -3.31], "Se47": [-1.92, -3.14, -3.32]}}, "change of HSE06's formation energy in a cell of twice the area, eV": -0.02, "higher_forms_without_the_electronic_search": {"HSE06": [{"eV_higher": 0.11, "net_spin_moment_mu_B": 0, "new_bonds_angstrom": {"Al98–O114": 2.08, "Al106–O156": 1.87}, "broken_bonds_angstrom": {"Al106–O116": 3.11}}], "r²SCAN": [{"eV_higher": 0.1, "net_spin_moment_mu_B": 0, "new_bonds_angstrom": {"Al98–O114": 2.08, "Al106–O156": 1.88}, "broken_bonds_angstrom": {"Al106–O116": 3.09}}]}}, {"charge": "−1", "formation_energy_eV": {"HSE06": 4.95, "HISS": 4.42, "r²SCAN": 4.24}, "in_HSE06": {"net_spin_moment_mu_B": 1, "atoms": [{"atom": "W41", "bonds_angstrom": {"Se34": 2.49, "Se31": 2.5, "Se33": 2.517, "Se5": 2.538, "Se4": 2.553, "W29": 2.973}, "iao_charge": 0.27, "iao_charge_in_the_clean_stack": 0.32}, {"atom": "W29", "bonds_angstrom": {"Se31": 2.489, "Se19": 2.498, "Se18": 2.516, "Se46": 2.538, "Se47": 2.553, "W41": 2.973}, "iao_charge": 0.28, "iao_charge_in_the_clean_stack": 0.32}, {"atom": "W1", "bonds_angstrom": {"Se31": 2.499, "Se16": 2.503, "Se3": 2.505, "Se15": 2.517, "Se2": 2.521}, "iao_charge": 0.27, "iao_charge_in_the_clean_stack": 0.32}], "distances_across_the_defect_angstrom": {"W41–W29": 2.97, "W29–W1": 3.19, "W41–W1": 3.2}, "largest_move_of_a_host_atom_angstrom": {"within 5 Å": 0.47, "beyond": 0.96}, "hirshfeld_spins": {"W1": 0.59, "W41": 0.18}, "hyperfine_couplings_MHz": [{"atom": "W1", "isotope": "W-183", "isotropic": -18.1, "principal_values": [-53.8, -10.7, 10.2]}, {"atom": "W41", "isotope": "W-183", "isotropic": -28.5, "principal_values": [-41.3, -26.9, -17.2]}, {"atom": "W29", "isotope": "W-183", "isotropic": -31.2, "principal_values": [-39.3, -32.5, -21.8]}, {"atom": "Se47", "isotope": "Se-77", "isotropic": 6.1, "principal_values": [-7.5, -5.2, 31.1]}], "localised_orbitals": [{"eV": -0.39, "spin": "up", "filling": 1.0, "share_on_the_near_atoms": 0.49, "largest_shares": {"W1": 0.1, "W29": 0.1, "W41": 0.06, "Se31": 0.05}}, {"eV": 0.04, "spin": "down", "filling": 1.0, "share_on_the_near_atoms": 0.49, "largest_shares": {"W41": 0.12, "W29": 0.12, "W12": 0.07, "W1": 0.07}}, {"eV": 1.0, "spin": "up", "filling": 1.0, "share_on_the_near_atoms": 0.74, "largest_shares": {"W1": 0.3, "W41": 0.16, "W29": 0.12}}, {"eV": 2.09, "spin": "down", "filling": 0.0, "share_on_the_near_atoms": 0.68, "largest_shares": {"W1": 0.21, "W41": 0.12, "W29": 0.11, "W32": 0.04}}, {"eV": 2.2, "spin": "up", "filling": 0.0, "share_on_the_near_atoms": 0.69, "largest_shares": {"W29": 0.25, "W41": 0.21, "W1": 0.09}}, {"eV": 2.32, "spin": "down", "filling": 0.0, "share_on_the_near_atoms": 0.67, "largest_shares": {"W29": 0.23, "W41": 0.2, "W1": 0.09}}], "included_correction_for_periodic_images_eV": 0.03, "near_atoms_angstrom": {"W41": [0.18, 1.54, -1.64], "W29": [-1.29, -1.05, -1.68], "W1": [1.9, -1.16, -1.74], "Se33": [-1.37, 2.55, 0.06], "Se18": [-2.95, -0.21, 0.01], "Se4": [1.85, 2.53, 0.02], "Al106": [0.01, -0.46, 3.2], "O184": [1.7, -0.28, 2.76], "Se46": [-1.35, -2.97, -0.03], "Se31": [0.3, -0.22, -3.41], "Se2": [3.51, -0.25, -0.03], "Se15": [1.9, -2.98, 0.0], "O116": [-0.91, -2.0, 2.87], "O147": [-1.51, 0.29, 3.32], "W32": [-3.02, 1.68, -1.63], "W9": [3.57, 1.67, -1.62], "Se34": [-1.37, 2.65, -3.25], "Se19": [-3.0, -0.22, -3.3], "Se5": [1.86, 2.65, -3.19], "Se47": [-1.37, -3.03, -3.29], "Se3": [3.6, -0.22, -3.31], "Se16": [1.93, -3.09, -3.33]}}, "change of HSE06's formation energy in a cell of twice the area, eV": 0.01}, {"charge": "−2", "formation_energy_eV": {"HSE06": 6.81, "HISS": 6.36, "r²SCAN": 5.88}, "in_HSE06": {"net_spin_moment_mu_B": 0, "atoms": [{"atom": "W41", "bonds_angstrom": {"Se34": 2.483, "Se31": 2.507, "Se33": 2.508, "Se4": 2.58, "Se5": 2.585, "W29": 2.83, "W32": 3.138}, "iao_charge": 0.28, "iao_charge_in_the_clean_stack": 0.32}, {"atom": "W29", "bonds_angstrom": {"Se19": 2.483, "Se31": 2.498, "Se18": 2.507, "Se46": 2.557, "Se47": 2.59, "W41": 2.83}, "iao_charge": 0.27, "iao_charge_in_the_clean_stack": 0.32}, {"atom": "W1", "bonds_angstrom": {"Se3": 2.482, "Se31": 2.492, "Se16": 2.504, "Se2": 2.512, "Se15": 2.526}, "iao_charge": 0.19, "iao_charge_in_the_clean_stack": 0.32}], "distances_across_the_defect_angstrom": {"W41–W29": 2.83, "W41–W1": 3.2, "W29–W1": 3.26}, "largest_move_of_a_host_atom_angstrom": {"within 5 Å": 0.67, "beyond": 1.05}, "localised_orbitals": [{"eV": 1.7, "spin": "both", "filling": 1.0, "share_on_the_near_atoms": 0.73, "largest_shares": {"W1": 0.29, "W41": 0.13, "W29": 0.1, "W9": 0.05}}], "included_correction_for_periodic_images_eV": 0.18, "near_atoms_angstrom": {"W41": [0.15, 1.33, -1.59], "W29": [-1.25, -1.13, -1.65], "Se33": [-1.34, 2.41, 0.11], "Se18": [-2.9, -0.34, 0.06], "W1": [2.0, -1.28, -1.75], "Se4": [1.91, 2.33, 0.02], "Al106": [0.01, -0.4, 3.19], "O184": [1.71, -0.24, 2.76], "Se46": [-1.27, -3.1, -0.02], "Se31": [0.37, -0.39, -3.41], "O116": [-0.92, -1.95, 2.87], "Se2": [3.58, -0.4, -0.01], "O147": [-1.51, 0.33, 3.33], "Se15": [1.98, -3.1, 0.0], "W32": [-2.98, 1.54, -1.6], "Se34": [-1.31, 2.49, -3.22], "W9": [3.68, 1.49, -1.61], "Se5": [1.9, 2.46, -3.12], "Se19": [-2.95, -0.36, -3.28], "Se47": [-1.29, -3.17, -3.25], "Se3": [3.7, -0.37, -3.32], "Se16": [2.01, -3.25, -3.3]}}, "change of HSE06's formation energy in a cell of twice the area, eV": 0.02}], "to_add_to_HSE06's_formation_energies_eV": {"with Se from monolayer WSe₂ that is in equilibrium with the element W": -0.95}, "HSE06's levels beyond that range, without the electronic search, eV": {"−2/−3": 2.63}, "charges_tried_and_not_held": {"HSE06": {"+1": "a hole lay in the stack's own filled states, wholly or in part"}, "r²SCAN": {"+1": "a hole lay in the stack's own filled states, wholly or in part", "−3": "an electron lay in the stack's own empty states, wholly or in part"}}, "agreement_of_the_functionals": {"formation_energies_of_one_sign": "3 of 3"}, "run_times": ["r²SCAN relaxation in our DFT code, 20 runs (219 to 220 atoms): 133 to 2,478 s each on 16 vCPUs (AMD EPYC, AMD EPYC 9755, Intel Xeon, Intel Xeon 6975P-C).", "search of the defect's forms with the learned potential PET-MAD, 2 runs (219 atoms): 198 to 224 s each on 16 vCPUs (AMD EPYC).", "r²SCAN single point with a search for lower states in our DFT code, 4 runs (219 to 220 atoms): 331 to 660 s each on 16 vCPUs (AMD EPYC, AMD EPYC 9755, Intel Xeon, Intel Xeon 6975P-C).", "r²SCAN rough single points on the proposed forms in our DFT code, 2 runs (219 atoms): 75 to 156 s each on 16 vCPUs (AMD EPYC 9755, Intel Xeon).", "relaxations with a learned potential, and not DFT, 6 runs (219 atoms): 3 to 10 s each on one shared H100.", "r²SCAN relaxation in our DFT code, 2 runs (219 to 220 atoms): 18 to 34 s each on one H100.", "HSE06 relaxation in our DFT code, 2 runs (220 to 440 atoms): 34 to 50 s each on one H200.", "HSE06 single point with a search for lower states in our DFT code (220 atoms): 45 s on one H200.", "HSE06 relaxation in our DFT code, 9 runs (219 to 439 atoms): 21 to 144 s each on one H100.", "HSE06 single point with a search for lower states in our DFT code, 7 runs (219 atoms): 41 to 114 s each on one H100.", "HISS single point with a search for lower states in our DFT code, 4 runs (219 to 220 atoms): 63 to 218 s each on one H100.", "TASK single point with a search for lower states in our DFT code, 3 runs (219 atoms): 18 to 24 s each on one H100.", "TASK single point with a search for lower states in our DFT code (220 atoms): 304 s on 16 vCPUs (AMD EPYC)."]}